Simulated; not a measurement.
{"formula": "Sc10As3P3", "space_group": "P-62m", "property": "electric field gradients and quadrupole couplings", "method": {"name": "r²SCAN", "program": "dft", "known_error": "In our tests on 74 crystals, none a known magnet or with a U, 83 quadrupole couplings lay typically 10% from the measured ones, but small ones can be far off, and in four salts with nearly degenerate d orbitals Fe's Mössbauer splittings were mostly 1.6 to 3 times too large."}, "notes": ["The gradients are for atoms at rest. Vzz is the tensor's principal value of largest size. A coupling is the size of eQVzz/h, for the isotope's tabulated quadrupole moment Q (Stone, IAEA, INDC(NDS)-0833, 2021). A site's number counts its element's sites in the structure's order.", "The gradients are those of the magnetic state, whose order, uneven filling of the orbitals or slight distortion can give a site a gradient or an asymmetry that the structure's symmetry forbids. Where it makes a site's atoms differ, the largest is given. An NQR line leaves out the hyperfine field of that order, which would split it."], "caution": "Some of these results are doubtful; see the notes after them.", "structure": {"cell": {"a": 7.829, "c": 5.628}, "sites": [["Sc", "3f", 0.2504, 0, 0], ["Sc", "3g", 0.7493, 0, 0.5], ["Sc", "4h", "1/3", "2/3", 0.2545], ["As", "3f", 0.614, 0, 0], ["P", "3g", 0.3823, 0, 0.5]], "relaxed_in": "r²SCAN", "starting_structure": "a calculated one from the Alexandria database"}, "values": {"sites": {"Sc1": {"Vzz_1e21_V_per_m2": -3.13, "asymmetry": 0.81, "isotope": "45Sc", "quadrupole_coupling_size_MHz": 16.7, "highest_NQR_line_MHz": 3.32}, "Sc2": {"Vzz_1e21_V_per_m2": -3.49, "asymmetry": 0.65, "isotope": "45Sc", "quadrupole_coupling_size_MHz": 18.5, "highest_NQR_line_MHz": 3.8}, "Sc3": {"Vzz_1e21_V_per_m2": 1.63, "asymmetry": 0.0, "isotope": "45Sc", "quadrupole_coupling_size_MHz": 8.68, "highest_NQR_line_MHz": 1.86}, "As": {"Vzz_1e21_V_per_m2": 5.02, "asymmetry": 0.17, "Vzz_axis": "along c", "isotope": "75As", "quadrupole_coupling_size_MHz": 37.8, "highest_NQR_line_MHz": 19.0}, "P": {"Vzz_1e21_V_per_m2": 1.86, "asymmetry": 0.11}}}, "ground_state": {"method": "r²SCAN", "program": "dft", "energy_above_hull_meV_per_atom": 22, "magnetic_order": "antiferromagnetic", "kind_of_order_is_decided_in_this_method": false}, "notes_on_the_results": {"notes": ["By Löwdin's projections, As's p orbital along the axis of Vzz holds 1.34 electrons, and the two across it 1.38 each on average. These counts move charge from anions to cations, so they compare only between sites with like neighbours, and to about 0.03 electron. In our tests an imbalance of under 0.2 electron followed the gradient poorly.", "At Sc1, Sc2, Sc3 and P, a coarser mesh of k-points may change the gradient by up to a quarter, or by 0.04 × 10²¹ V/m² where it is small.", "Where the asymmetry is near 1, Vzz's sign and axis say little.", "The remaining notes are on the crystal's structure and ground state.", "The magnetic order is undecided, since the lowest states are too close to rank with confidence. DFT often gives a metal weak moments that the real one lacks, so this one's may not be real."]}, "run_times": {"this_property": ["r²SCAN single point with electric field gradients, 2 runs (16 atoms, spin-polarised): 68 s (441 k-points) and 2.0 min (768 k-points) on 16 vCPUs (AMD EPYC).", "r²SCAN single point (16 atoms, 441 k-points, spin-polarised): 79 s on 16 vCPUs (AMD EPYC).", "Together these used 71 vCPU-minutes."]}}